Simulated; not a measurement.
{"formula": "Y2PdCu", "space_group": "P2_1/m", "property": "Bader charges", "method": {"name": "r²SCAN, with Bader's analysis of the density", "program": "our DFT code", "known_error": "In our tests on over 100 crystals, our DFT code's and VASP's mean charges of an element differed by 0.01 e in the median, and by about 0.3 e at most, in perchlorates, where our DFT code's match a calculation with all the electrons."}, "notes": ["A Bader charge is not an oxidation state: in a salt it's usually smaller, and in an alloy it also counts how the atoms share the space.", "Our own script averages the atoms' charges, and gives any maximum of the density on a bond between two like atoms of a non-metal or metalloid to those atoms.", "Electrons between the atoms, as in an electride, count as an atom's unless the density has a maximum there."], "caution": "The crystal's structure or ground state is in some doubt; see the notes after the results.", "structure": {"cell": {"a": 5.513, "b": 4.514, "c": 7.529, "beta": 110.07}, "sites": [["Y", "2e", 0.2227, 0.25, 0.4302], ["Y", "2e", 0.2232, 0.25, 0.9316], ["Pd", "2e", 0.6548, 0.25, 0.7871], ["Cu", "2e", 0.6532, 0.25, 0.29]], "relaxed_in": "r²SCAN", "starting_structure": "a calculated one from the Open Quantum Materials Database"}, "values": {"mean_charges_e": {"Y": 1.58, "Pd": -1.86, "Cu": -1.3}, "mean_basin_volumes_Å3": {"Y": 17.0, "Pd": 29.6, "Cu": 24.3}}, "ground_state": {"method": "r²SCAN", "program": "our DFT code", "energy_above_hull_meV_per_atom": 0, "magnetic_order": "none"}, "notes_on_the_results": {"notes": ["The remaining notes are on the crystal's structure and ground state.", "Learned potentials relaxed some other structures of this formula and put them higher, and DFT didn't calculate them, so one may still be lower."]}, "run_times": {"this_property": ["Our DFT code, r²SCAN single point with Bader charges (8 atoms, 490 k-points): 15 s on 16 vCPUs (AMD EPYC)."]}}